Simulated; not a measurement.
{"molecule": "NsBu2", "what": "The cross section and rate for the ionisation of di-sec-butylaminyl radical by electrons, with its polarisability, in the gas", "formula": "C8H18N", "smiles": "CC[C@H](C)[N][C@@H](C)CC", "about": "Each species is calculated as one molecule in vacuum, in its lowest form found. Molecules are chosen to fill series, and some have never been made.", "method": {"structure": "The lowest form found of the neutral, a doublet, from starts that the learned potential OrbMol-v2 proposed. It was relaxed in ωB97X-D3(BJ), in PySCF.", "cross_section": "The binary-encounter-Bethe (BEB) model of Kim and Rudd (Phys. Rev. A 50, 3954), a formula with no fitted constant, on the binding and kinetic energies of Hartree–Fock orbitals from PySCF 2.15.1. Those are in def2-TZVP. The level with the largest share (86%) of the orbital that ωB97X-D3(BJ)'s ion lacks is moved to ωB97M-V's vertical ionisation energy, as is any that lies above that, and the others keep Hartree–Fock's energies, which are often too deep. The rates depend strongly on those levels, so they're rougher than the peak. It's the total over all the ions that a collision gives, but leaves out excitation followed by autoionisation. Orbitals of like energies are listed together.", "on_G₀W₀'s_levels": "The same sum, on ωB97X-D3(BJ)'s orbitals in that basis, with their binding energies from PySCF's G₀W₀ (density-fitted, by analytic continuation), and with no level moved. Each estimates a band of the photoelectron spectrum, without spin–orbit coupling, though beyond about 20 eV a real band often breaks up into satellites. Levels that DFT puts deeper than 40 eV only keep DFT's energies, and are marked so. A level's make-up is Löwdin's, in the free atoms' orbitals. Each spin has levels of its own, which only roughly stand for the ion's multiplets.", "dipole_and_polarisability": "ωB97M-V without its VV10 term, in PySCF, with all electrons in x2c-TZVPPall and diffuse functions. The polarisability is the electronic part alone, from the dipole in small static fields."}, "checks_against_measurements": ["On 13 measured peak cross sections of main-group molecules (etchants, CO2 and halides of Si, Ga, Ge and Sn), BEB on Hartree–Fock's levels is off by a mean of 1.54 Å² (20.6%), and it misses the limits that were set beforehand (20% in values, 50% in their differences, and 85% of those with the right sign). Its mean signed error is -9.8%, and its largest is 3.71 Å². Its differences between related molecules are 38% off, and 10 of the 11 that are clearly not zero have the right sign. On those 13, BEB on G₀W₀'s levels is off by 22.7%, and misses the limits too. On 7 more (alcohols, oxides of nitrogen and C2H2), which are too few to judge, the two are off by 12.5% and 20.6%, or 16.1% and 19.5% with a rough value for SiMe4.", "The rates, and the cross sections away from the peak, aren't checked.", "On 240 measured photoelectron bands up to 20 eV, of 50 small closed-shell molecules with no metal (matched in order), G₀W₀ is off by a mean of 0.24 eV (1.6%) and at most 1.0 eV, which passes the limit of 3% that was set beforehand. On 58 measured first bands of closed shells, many with heavy atoms, G₀W₀ is off by a mean of 0.15 eV (1.3%) and at most 0.5 eV, which passes the limit of 3% that was set beforehand. Radicals' aren't checked.", "On 16 measured polarisabilities (of hydrides, halides, three metallocenes and OsO4), ωB97M-V is off by a mean of 0.31 Å³ (3.6%), which passes the limit of 6% that was set beforehand, as do its trends. It had no case like this one, so this counts as unchecked."], "doubts": ["Some of these results are doubtful; see the notes after them."], "vertical_ionisation_energy_eV": {"ωB97M-V": 8.53, "PBE0-D3(BJ)": 8.58, "r²SCAN-D4": 8.44, "B2GP-PLYP-D3(BJ)": 8.63, "CCSD(T)": 8.69}, "Hartree–Fock_orbitals_[binding_eV,kinetic_eV,electrons]": [[10.5, 42.9, 1], [10.8, 47.8, 1, "moved to the ionisation energy"], [11.3, 42.1, 1], [12.1, 36.8, 2], [12.8, 35.9, 3], [12.9, 29.7, 3], [13.3, 30.4, 3], [13.4, 34.9, 1], [13.9, 30.7, 4], [14.1, 29.4, 1], [14.6, 31.2, 1], [15.0, 27.7, 2], [15.6, 27.4, 5], [15.9, 27.0, 4], [16.7, 29.0, 2], [17.1, 31.0, 1], [18.0, 27.6, 2], [20.1, 32.4, 1], [20.6, 32.4, 1], [21.2, 35.8, 2], [23.1, 35.4, 2], [23.5, 36.4, 2], [25.5, 38.8, 1], [26.2, 37.8, 1], [26.8, 35.2, 2], [27.6, 37.8, 2], [29.3, 35.8, 2], [31.8, 41.3, 1], [33.6, 47.3, 1], [305.4, 435.9, 16], [423.1, 602.0, 2]], "BEB_cross_section_Å²": {"10 eV": 0.109, "12 eV": 0.365, "15 eV": 1.92, "20 eV": 6.76, "30 eV": 14.4, "50 eV": 21.0, "70 eV": 22.6, "100 eV": 22.2, "200 eV": 17.7, "500 eV": 10.4, "1000 eV": 6.3}, "its_peak": {"eV": 77, "Å²": 22.7}, "BEB_rate_coefficient_for_Maxwellian_electrons_m³_per_s": {"kT = 2 eV": {"value": 3.3e-16, "with_the_methods'_highest_and_lowest_ionisation_energies": [3.2e-16, 3.4e-16]}, "kT = 3 eV": {"value": 3.1e-15, "with_the_methods'_highest_and_lowest_ionisation_energies": [3.1e-15, 3.2e-15]}, "kT = 5 eV": {"value": 2.4e-14, "with_the_methods'_highest_and_lowest_ionisation_energies": [2.4e-14, 2.4e-14]}, "kT = 10 eV": {"value": 1.4e-13, "with_the_methods'_highest_and_lowest_ionisation_energies": [1.4e-13, 1.4e-13]}}, "on_G₀W₀'s_levels": {"G₀W₀_levels_[binding_eV,kinetic_eV,electrons,make-up]": [[9.1, 50.6, 1, "66% N 2p, 24% C 2p"], [9.4, 44.5, 1, "61% N 2p"], [10.0, 44.5, 1, "57% N 2p"], [11.3, 37.5, 2, "64% C 2p, 28% H 1s"], [11.9, 36.9, 2, "78% C 2p"], [12.1, 30.1, 1, "48% H 1s, 48% C 2p"], [12.1, 36.1, 1, "78% C 2p"], [12.3, 30.3, 3, "50% C 2p, 45% H 1s"], [12.3, 35.9, 1, "71% C 2p, 21% H 1s"], [12.6, 31.1, 2, "60% C 2p, 35% H 1s"], [13.1, 31.4, 4, "57% C 2p, 36% H 1s"], [13.5, 30.9, 2, "57% C 2p, 32% H 1s"], [14.1, 28.5, 2, "57% C 2p, 36% H 1s"], [14.6, 27.9, 5, "68% C 2p, 27% H 1s"], [14.9, 27.8, 4, "67% C 2p, 26% H 1s"], [15.5, 29.8, 3, "66% C 2p"], [16.6, 27.6, 2, "61% C 2p"], [18.3, 32.2, 2, "45% C 2p, 26% H 1s"], [19.1, 36.7, 2, "30% C 2s, 30% C 2p"], [20.8, 36.9, 4, "40% C 2s, 32% H 1s"], [22.7, 39.3, 2, "42% C 2s, 27% H 1s"], [23.5, 36.0, 2, "53% C 2s, 27% H 1s"], [24.0, 38.7, 2, "52% C 2s, 24% H 1s"], [25.3, 36.7, 2, "63% C 2s"], [27.4, 42.9, 1, "41% C 2s, 29% N 2s"], [28.1, 46.0, 1, "37% N 2s, 34% C 2s"], [279.5, 435.5, 16, "99% C 1s", "DFT's"], [392.0, 601.4, 2, "100% N 1s", "DFT's"]], "BEB_cross_section_Å²": {"10 eV": 0.0942, "12 eV": 0.528, "15 eV": 2.9, "20 eV": 8.7, "30 eV": 17.3, "50 eV": 24.2, "70 eV": 25.6, "100 eV": 24.9, "200 eV": 19.6, "500 eV": 11.4, "1000 eV": 6.91}, "its_peak": {"eV": 74, "Å²": 25.6}, "BEB_rate_coefficient_for_Maxwellian_electrons_m³_per_s": {"kT = 2 eV": 4.6e-16, "kT = 3 eV": 4.2e-15, "kT = 5 eV": 3e-14, "kT = 10 eV": 1.7e-13}, "agreement": "Its first level, at 9.07 eV, is 6% above ωB97M-V's vertical ionisation energy. Its peak is 13% above that on Hartree–Fock's levels, and its rate at kT = 3 eV is 36% above theirs."}, "in_ωB97M-V": {"dipole_moment_D": 1.33, "mean_polarisability_Å³": 16.4}, "atoms_in_ωB97X-D3(BJ)_Å": "C 0.000 0.000 0.000; C -0.497 -0.485 -1.359; C -1.904 -1.087 -1.299; C -2.339 -1.643 -2.664; N -2.858 -0.070 -0.907; C -3.967 -0.574 -0.126; C -3.582 -0.482 1.359; C -5.230 0.237 -0.431; C -5.690 0.097 -1.880; H 1.009 0.434 -0.072; H 0.044 -0.829 0.726; H -0.673 0.770 0.408; H 0.195 -1.242 -1.768; H -0.514 0.353 -2.076; H -1.903 -1.927 -0.572; H -3.349 -2.078 -2.616; H -2.346 -0.839 -3.416; H -1.641 -2.428 -2.996; H -4.163 -1.642 -0.362; H -2.676 -1.069 1.574; H -3.386 0.566 1.635; H -4.399 -0.865 1.989; H -5.020 1.295 -0.202; H -6.033 -0.086 0.255; H -6.594 0.695 -2.075; H -4.903 0.434 -2.572; H -5.925 -0.954 -2.123", "notes_on_the_results": {"doubts": ["In the reference determinant of CCSD(T), NsBu2⁺ at the neutral's structure is a mixture of spins (⟨S²⟩ is 0.45, against 0.00 for a pure singlet), which makes CCSD(T) less sure."]}, "run_times": ["ωB97X-D3(BJ) relaxations of a neutral species, with its vibrations, and its single points in four functionals and with spin–orbit coupling, and its ions at that structure, its Hartree–Fock orbitals and its dipole in small fields, in PySCF (27 atoms): 2,143 s on 8 vCPUs (AMD EPYC).", "ωB97X-D3(BJ) single points of a neutral and its cation, with the neutral's Hartree–Fock orbitals and G0W0 levels, in PySCF (27 atoms): 452 s on 8 vCPUs (Intel Xeon)."]}